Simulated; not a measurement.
{"formula": "Ag2MgMn2O6", "space_group": "R-3", "property": "magnetic ground state among collinear orders", "method": {"name": "r²SCAN+U (U = 1.7 eV on Mn)", "program": "dft", "known_error": "On oxides and halides with a U in our tests, it told rightly whether a magnet has a net moment or is an antiferromagnet in 158 of 184, missed measured ordered moments by 0.3 μB on average, and gave an order to 10 of 11 that really have none. Its competing phases and elements may have used any of our builds. Put on one zero, their energies agreed within 0.13 meV per atom in nine of ten, but about one magnetic run in fifty ended in another state."}, "notes": ["The moments are spins alone, and a site's is that within a sphere whose radius is about 0.4 of its atom's shortest bond.", "In our tests on oxides, the gap in r²SCAN with a U missed measured ones by 0.5 eV on average, and was about as often too wide as too narrow."], "caution": "Some of these results are doubtful; see the notes after them.", "structure": {"cell": {"a": 5.018, "c": 17.422}, "sites": [["Ag", "6c", 0, 0, 0.1646], ["Mg", "3a", 0, 0, 0], ["Mn", "6c", 0, 0, 0.3368], ["O", "18f", 0.0059, 0.3561, 0.9416]], "relaxed_in": "r²SCAN+U (U = 1.7 eV on Mn)", "starting_structure": "a calculated one from the Materials Project"}, "values": {"magnetic_order": "ferromagnetic", "kind_of_order_is_decided_in_this_method": false, "net_moment_μB_per_formula_unit": 6.0, "magnetisation_T": 0.55, "site_moments_μB": {"Mn": 2.69, "O": -0.03}, "list_of_orders": [{"order": "parallel spins", "energy_meV_per_magnetic_atom": 0}, {"order": "spins opposed in none of the Mn–Mn pairs at 2.90 Å, all at 5.69 Å and none at 5.80 Å", "energy_meV_per_magnetic_atom": 0.0}, {"order": "spins opposed in 1/3 of the Mn–Mn pairs at 2.90 Å, all at 5.69 Å and all at 5.80 Å", "energy_meV_per_magnetic_atom": 10.7}, {"order": "spins opposed in 1/3 of the Mn–Mn pairs at 2.90 Å, all at 5.69 Å and 2/3 at 5.80 Å", "energy_meV_per_magnetic_atom": 10.9}, {"order": "spins opposed in all of the Mn–Mn pairs at 2.90 Å, none at 5.69 Å and all at 5.80 Å", "energy_meV_per_magnetic_atom": 22}]}, "ground_state": {"method": "r²SCAN+U", "program": "dft", "energy_above_hull_meV_per_atom": 42}, "notes_on_the_results": {"notes": ["By their coarse meshes of k-points, the list's energies can be several meV off.", "In a separate calculation of its elastic constants at 0 K, a strain lowered the structure's energy, so it came out mechanically unstable. These values are for it undistorted.", "Learned potentials relaxed some other structures of this formula and put them higher, and DFT didn't calculate them, so one may still be lower.", "The magnetic order is undecided, since the lowest states are too close to rank with confidence. One of them has opposed spins and no net moment, and the values are for another.", "This is the lowest state found from ten collinear starts. The list's distances and energies, per Mn, are from rougher runs with fewer k-points, on the structure relaxed from parallel spins. With the full k-points, and relaxed only where that promised a gain, the best other state lies 0.1 meV per Mn higher. The gap depends on the order: in r²SCAN+U and on the same k-points, another state, with opposed spins and no net moment, has a gap that is 0.15 eV wider. The list leaves out further states, from +11.0 up."]}}